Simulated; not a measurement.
{"formula": "KMo2S4", "space_group": "P2", "property": "refractive index and optical absorption", "method": {"name": "r²SCAN by independent particles, moved to HSE06's gap, without excitons, local fields, phonons or spin–orbit coupling", "program": "dft", "known_error": "In our tests on 54 crystals with direct gaps over 1.2 eV, it missed the refractive index measured below the gap by 3% on average, while Abbe numbers were about a quarter too high, and absorption near the edge was often only half the measured."}, "notes": ["Coordinates of k are in the reciprocal axes of the conventional cell."], "caution": "Some of these results are doubtful; see the notes after them.", "structure": {"cell": {"a": 6.612, "b": 5.763, "c": 15.919, "beta": 90.7}, "sites": [["K", "1a", 0, 0, 0], ["K", "1b", 0, 0.2085, 0.5], ["K", "1c", 0.5, 0.2619, 0], ["K", "1d", 0.5, 0.709, 0.5], ["Mo", "2e", 0.0162, 0.3457, 0.7493], ["Mo", "2e", 0.2465, 0.7375, 0.756], ["Mo", "2e", 0.2542, 0.7346, 0.2427], ["Mo", "2e", 0.4765, 0.3478, 0.7502], ["S", "2e", 0.0003, 0.6234, 0.8588], ["S", "2e", 0.0056, 0.9558, 0.3281], ["S", "2e", 0.2442, 0.4661, 0.6432], ["S", "2e", 0.2484, 0.1236, 0.8389], ["S", "2e", 0.2512, 0.133, 0.1687], ["S", "2e", 0.2573, 0.4471, 0.3488], ["S", "2e", 0.4926, 0.9618, 0.6725], ["S", "2e", 0.498, 0.6349, 0.8593]], "relaxed_in": "r²SCAN", "starting_structure": "a guess, made by putting other elements into another crystal's structure, and relaxing or resizing it with learned potentials"}, "values": {"refractive_index_at_long_wavelengths": 3.38, "electronic_permittivity": 11.4, "refractive_index_at_589_nm": 3.07, "refractive_index_at_589_nm_by_polarisation": {"along c": 2.67, "along a": 3.13, "along b": 3.38}, "birefringence_at_long_wavelengths": 1.563, "birefringence_at_589_nm": 0.715, "abbe_number": null, "onset_of_direct_absorption_at_1_per_μm_eV": 1.14, "onset_above_band_gap_eV": 0.45, "onset_of_direct_absorption_at_10_per_μm_eV": 1.18, "direct_absorption_at_589_nm_per_μm": 7.0, "efficiency_of_an_ideal_solar_cell_0.5_μm_thick_by_direct_absorption_percent": 16.1}, "ground_state": {"method": "r²SCAN", "program": "dft", "energy_above_hull_meV_per_atom": 0, "magnetic_order": "none"}, "notes_on_the_results": {"notes": ["Every transition is moved up by 0.47 eV, which makes the least direct gap 1.14 eV, as in HSE06. The band gap in HSE06 is 0.69 eV, and without phonons nothing is absorbed between the two.", "The transition across r²SCAN's least direct gap, at the zone-boundary point k = (0, 0.5, 0), is weak: its Kane energy 2|p|²/m is 0.01 eV, as a mean over polarisations. That is summed over the 2 transitions within about 0.03 eV of the lowest. The first transition at that point whose mean Kane energy is 1 eV or more lies 1.59 eV higher. But absorption is strong just above that gap, so the transition across the least direct gap doesn't describe the edge.", "Some polarisation reaches 1 per μm at 1.14 eV, and at 1.72 eV all of them do, a spread of 0.59 eV. The first polarisation lies along a and the last along c, 89° apart.", "Up to 8 eV, the mean ε₂, smoothed by 0.1 eV, has peaks of 16 at 1.3 eV, 11 at 4.2 eV and 9.3 at 5.4 eV.", "Light of 589 nm lies above the direct gap, so the index there is the real part of a complex one, which we haven't tested and which can change fast with the wavelength. The mean index rises by 0.5793 from 656 to 486 nm, for an Abbe number of 3.6, which doesn't count, since the crystal absorbs at or near those wavelengths.", "Sunlight (AM1.5G) offers 60.8 mA/cm² above the band gap of 0.69 eV, of which a film 500 nm thick on a mirror, with no reflection at its front, absorbs 42.8 by direct transitions. With only the radiative loss of a perfect absorber with that gap, a film's efficiency would be 16.1%. With so indirect a gap a real film also absorbs with a phonon's help, as silicon does, and could be far more efficient.", "The onsets share the error of HSE06's gap. In our tests on 27 semiconductors to which it gave under 1 eV, HSE06 missed the measured gap by 0.2 eV on average.", "The remaining notes are on the crystal's structure and ground state.", "The crystal's relaxation began in space group P1 with 28 atoms in the primitive cell, and ended within 0.03 Å of the higher symmetry of space group P2.", "In r²SCAN, a gap as narrow as this crystal's is often half the real one, or less."]}, "run_times": {"this_property": ["HSE06 single point with band energies (28 atoms, 16 k-points, bands at 8 k-points): 72 s on 32 vCPUs (Intel Xeon).", "HSE06 single point (28 atoms, 16 k-points): 53 s on 32 vCPUs (Intel Xeon).", "r²SCAN single point with independent-particle optics (28 atoms, 60 k-points, 30-point k-mesh for the optics, 276 bands, k·p interpolation between the k-points): 2.1 min on 16 vCPUs (Intel Xeon).", "r²SCAN single point with independent-particle optics (28 atoms, 60 k-points, 1 k-point for the optics, 80 empty bands): 98 s on 16 vCPUs (Intel Xeon).", "Together these used 2.1 vCPU-hours."]}}